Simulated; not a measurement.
{"fragment": "Ir(acac)(CO)", "formula": "IrC6H7O3", "abbreviations": {"acac": "acetylacetonate, C5H7O2"}, "face": "IrAl(110)", "about": "Part of a network of reactions for the thermal atomic layer deposition of IrAl on itself. The slab was cut from the crystal at rev-vdW-DF2's lattice (a = 3.006 Å), and is 6.5 Å thick, with its lowest 50% of atoms held and Al and Ir outermost. In rev-vdW-DF2 it had the lowest surface energy, by only 1 to 3%, of 8 endings of 5 low-index faces that aren't polar, each in its smallest cell, at chemical potentials midway between those of the film's equilibria with its two neighbouring solids. In rev-vdW-DF2's tests of this slab with Cl, CO and an adatom, a finer k-mesh than the energies' moved an energy of adsorption by up to 0.04 eV (2.2%), a wider cell (where the site was the same) by 0.02 eV (1.0%), and more held layers by 0.08 eV (4.1%), where the percentages are of those energies' mean size.", "method": "Plane-wave PAW DFT. rev-vdW-DF2 made the structures and vibrations, from starts that learned potentials proposed, and r²SCAN+rVV10, optB88-vdW and RPBE are single points on those structures. optB88-vdW is close kin to rev-vdW-DF2, so their agreement shows little, and RPBE has no dispersion, so it binds large fragments too weakly. A star marks what is adsorbed. Each fragment is alone in its cell on a clean face, where a film that grows is crowded and rough. Energies are electronic, with no zero-point energy unless they say so. The slab is Al56Ir56, with its lowest 56 atoms held, in a cell of 1.79 nm² by 25 Å, with a dipole correction. Its k-mesh is 2×2 shifted for structures and 2×2 shifted for energies, which are extrapolated from a Gaussian smearing of 0.2 eV. Each energy had a search for lower electronic states. rev-vdW-DF2's also tested for a magnet, and the other methods have spin only where it found one. Free molecules and solids were relaxed in rev-vdW-DF2 too, in cells and meshes of their own, and each method has one cutoff for them and the slab. Atoms count as bonded within 1.22 times the sum of their covalent radii plus 0.1 Å, and hollows of different stacking aren't told apart. Wavenumbers are with the slab held still, so by the reduced mass the stretch of a bond to one of its atoms is too low, by up to about half where that atom is much the lighter.", "search": "The learned potential PET-MAD relaxed 112 starts, which were made by docking it at random sites. It then tried 96 changes to the lowest. Another learned potential relaxed 144 more starts. DFT relaxed 5 of the proposed structures. Its state came from none of those searches' starts, but from a second search or a saddle's descent.", "known_errors": ["Against 9 binding energies of H, O and small molecules on Ru, Rh and Ir, derived from measurements, the mean absolute error was 0.33 eV (29% of the mean size) in rev-vdW-DF2, 0.49 (43%) in r²SCAN+rVV10, 0.33 (29%) in optB88-vdW and 0.29 (25%) in RPBE. In rev-vdW-DF2, all of them were too strong. RPBE's error is mostly that of NH₃ and two alkanes, which it binds too weakly or not at all. In rev-vdW-DF2, 7 differences between them of over 0.2 eV (0.61 on average) were 25% off, and 100% had the right sign. So rev-vdW-DF2 missed our pass mark (0.2 eV and 25%, with differences under 50% off and 85% right in sign). Trends between faces are barely tested. No measured case had a halogen, a precursor or a large ligand, or was on Mo or a compound.", "In all 26 whole reactions that were checked against tabulated enthalpies (of metal halides, carbonyls and RuO₄), all four methods put the way from the gaseous precursor to the film too far uphill, by a mean 1.6 to 1.9 eV a molecule (47% to 57% of the mean size). Their spread doesn't show this error, and how it's shared among the steps is unknown.", "A random 75 early fragments were searched again, about three times as hard and from another seed. In rev-vdW-DF2 that found a state over 0.1 eV lower (3% of a mean formation energy) in 6 of them, by at most 0.8 eV. The larger ones among them had had about 50 to 65 starts on PET-MAD, where later ones have 112."], "first_starts_that_became_something_else_on_PET-MAD": {"Ir(CO)* + acac*": 3}, "formation_energy_eV": {"reaction": "Ir(solid) + 6 CH4(g) + 3 H2O(g) → Ir(acac)(CO)* + 11.5 H2(g)", "rev-vdW-DF2": 5.92, "r²SCAN+rVV10": 6.49, "optB88-vdW": 5.66, "RPBE": 8.57, "range": "2.91 eV, 44% of their mean size (0.83 eV without RPBE)", "signs": "agree"}, "in_rev-vdW-DF2": {"bonded": "Ir to 2 Al and 2 Ir; C to 1 Ir (×2); O to 1 Al and 1 Ir", "bonds_to_the_slab_Å": {"Ir1–Al(s)": [2.36, 2.73], "Ir1–Ir(s)": [2.79, 3.06], "C8–Ir(s)": [2.26], "O15–Al(s)": [1.89], "O15–Ir(s)": [2.23], "C16–Ir(s)": [2.0]}, "own_bonds_Å": {"C2–C6": 1.49, "Ir1–O7": 2.06, "C6–O7": 1.29, "C6–C8": 1.44, "Ir1–C10": 2.18, "C8–C10": 1.53, "C10–C11": 1.53, "C10–O15": 1.41, "Ir1–C16": 2.02, "C16–O17": 1.19}, "bader_charge_e": -1.62, "bader_charges_e": {"Ir1": -0.23, "C2": 0.01, "C6": 0.71, "O7": -1.06, "C8": -0.12, "C10": 0.41, "C11": 0.03, "O15": -1.25, "C16": 0.76, "O17": -1.09}, "work_function_eV": {"clean": 5.18, "with_it": 4.73}, "d_band_centre_of_the_bonded_atoms_when_clean_eV": -1.7, "largest_move_of_a_slab_atom_Å": 0.31, "wavenumbers_cm-1": "49 73 75 105 129 137 158 176 195 202 224 239 251 291 297 330 411 431 442 460 471 546 558 599 643 805 885 909 937 973 997 1012 1046 1112 1167 1341 1346 1357 1385 1412 1420 1424 1438 1768 2913 2937 2948 2994 3003 3044 3049", "poses_and_their_eV_above_it_on_the_structures_mesh": [["Ir to 2 Al and 2 Ir; C to 1 Ir (×2); O to 1 Al and 1 Ir", 0.0], ["Ir to 2 Al and 2 Ir; O to 1 Al", 0.29], ["Ir to 2 Al and 2 Ir; C to 1 Ir (×3); O to 1 Al and 1 Ir", 0.3], ["Ir to 2 Al and 2 Ir; C to 1 Ir (×2); O to 1 Al and 1 Ir", 0.33], ["Ir to 2 Al and 1 Ir; C to 1 Ir (×2); O to 1 Al", 0.62]], "structure_Å": "Ir1 0.00 0.00 1.77; C2 3.42 -2.05 3.31; H3 4.46 -1.85 3.05; H4 3.29 -1.94 4.40; H5 3.16 -3.09 3.06; C6 2.49 -1.09 2.64; O7 1.23 -1.35 2.72; C8 2.90 0.14 2.03; H9 3.87 0.51 2.41; C10 1.78 1.19 2.16; C11 1.56 1.70 3.58; H12 1.32 0.90 4.29; H13 0.76 2.45 3.61; H14 2.50 2.19 3.92; O15 2.09 2.29 1.34; C16 -1.38 1.47 1.94; O17 -1.78 1.97 2.94; Al(s) -1.58 -1.25 -0.06; Al(s) 0.99 0.53 -0.31; Ir(s) -1.53 1.44 -0.05; Ir(s) 0.90 -2.12 -0.24; Ir(s) 3.40 -0.42 -0.10; Al(s) 3.44 2.29 0.02; Ir(s) 0.87 3.30 -0.23"}, "run_times": ["a search for a fragment's poses with the learned potential PET-MAD (129 atoms): 909 s on 16 vCPUs (AMD EPYC).", "relaxations with a learned potential, and not DFT (129 atoms): 33 s on one shared H100.", "rev-vdW-DF2 relaxation of a slab, 6 runs (112 to 129 atoms): 81 to 761 s each on 16 vCPUs (AMD EPYC, Intel Xeon).", "rev-vdW-DF2 single point on a slab, with a search for lower electronic states, 3 runs (112 to 129 atoms): 57 to 718 s each on 16 vCPUs (AMD EPYC, Intel Xeon).", "r²SCAN+rVV10 single point on a slab, with a search for lower electronic states, 2 runs (112 to 129 atoms): 156 to 245 s each on 16 vCPUs (AMD EPYC).", "optB88-vdW single point on a slab, with a search for lower electronic states, 2 runs (112 to 129 atoms): 75 to 147 s each on 16 vCPUs (AMD EPYC, Intel Xeon).", "RPBE single point on a slab, with a search for lower electronic states, 2 runs (112 to 129 atoms): 50 to 97 s each on 16 vCPUs (AMD EPYC).", "rev-vdW-DF2 force constants of an adsorbate by finite differences in the DFT code, 3 runs (129 atoms): 1,135 to 1,993 s each on 16 vCPUs (AMD EPYC, Intel Xeon)."]}